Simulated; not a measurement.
{"formula": "NbPd6Cu5", "space_group": "Cmmm", "property": "orbital make-up of the electronic states", "method": {"name": "r²SCAN, with Löwdin's projections of the states", "program": "our DFT code", "known_error": "In our tests on 61 crystals, our DFT code and VASP agreed within 0.05 eV on a centre and 1 point on a share nine times in ten, but another choice of orbitals often changes a share by 10 to 60% of itself, and typically moves a centre by 0.1 eV, or by 0.3 for an early metal's d and 0.7 for a metal's p."}, "notes": ["Our DFT code projects the states on free atoms' orbitals, made orthogonal by Löwdin's method, and our own script averages over energy, so counts and shares are approximate.", "A shell's centre is the mean energy of the middle 80% of its filled states, over all its element's atoms, and its marks are the means around their 10% and 90% points. Its count includes its share of the bonds, so a formally empty shell has one too.", "Energies are from the Fermi level, and states are counted down to −12 eV, or −17 for Nb 4d. A shell may have gaps between its marks, so its centre is a mean and needn't be a level. Weight in a distant band can pull a mark far out, and the centre too.", "Densities of states are of both spins, and are converged to about 5%, except beside narrow peaks and in dips. Those at the Fermi level are averaged over about 0.1 eV, so beside a steep edge they take in its tail.", "The rest of the states lies in shells that aren't named, such as most elements' outer s, or in no orbital, as between the atoms. Most metals' empty p shells aren't projected on, so their neighbours' counts and shares take in part of that weight."], "structure": {"cell": {"a": 3.958, "b": 11.834, "c": 7.037}, "sites": [["Nb", "2a", 0, 0, 0], ["Pd", "4l", 0, 0.5, 0.251], ["Pd", "8n", 0, 0.167, 0.2528], ["Cu", "2d", 0, 0, 0.5], ["Cu", "4i", 0, 0.3307, 0], ["Cu", "4j", 0, 0.3355, 0.5]], "relaxed_in": "r²SCAN", "starting_structure": "a calculated one from the Alexandria database"}, "values": {"filled_shells": {"Nb 4d": {"electrons_per_atom": 4.0, "centre_eV": -3.58, "lower_mark_eV": -5.6, "upper_mark_eV": -0.7}, "Pd 4d": {"electrons_per_atom": 9.3, "centre_eV": -3.28, "lower_mark_eV": -5.1, "upper_mark_eV": -1.2}, "Cu 3d": {"electrons_per_atom": 9.8, "centre_eV": -2.47, "lower_mark_eV": -4.2, "upper_mark_eV": -1.3}}, "states_at_the_fermi_level_per_eV_per_atom": 0.33, "mean_states_per_eV_per_atom_in_ranges_from_the_fermi_level": {"−1.5 to 0 eV": 1.05, "−0.3 to 0 eV": 0.37, "0 to 0.3 eV": 0.38, "0 to 1.5 eV": 0.49}, "shares_at_the_fermi_level_percent": {"Pd 4d": 28, "Nb 4d": 21, "Cu 3d": 15, "the rest": 36}, "states_at_the_fermi_level_per_eV_per_atom_of_its_element": {"Nb 4d": 0.83, "Pd 4d": 0.19, "Cu 3d": 0.12}}, "ground_state": {"method": "r²SCAN", "program": "our DFT code", "energy_above_hull_meV_per_atom": 9, "magnetic_order": "none"}, "notes_on_the_results": {"notes": ["Within 1.5 eV of the Fermi level the density of states, per eV and atom and averaged over about 0.1 eV, is highest (2.17) at −1.35 eV. Within 1.5 eV of the Fermi level it is lowest (0.33) at the Fermi level."]}, "run_times": {"this_property": ["Our DFT code, r²SCAN single point with density of states (12 atoms, 500 k-points, 3,240-point k-mesh for the density of states): 76 s on 16 vCPUs (Intel Xeon)."]}}